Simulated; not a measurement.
{"formula": "Cu3Au", "space_group": "Pm-3m", "property": "sound speeds, the Debye temperature, and rough estimates of the thermal conductivity", "method": {"name": "Christoffel's equation for sound, starting from the crystal as relaxed in MS2", "program": "VASP 6.6.1", "run_in": "MS2", "by_quantity": ["Debye temperature, longitudinal speed of sound, transverse speed of sound: MS2, from the elastic constants"], "in_general": "The elastic constants, from strained cells in the ground state's own method, give the speeds and the Debye temperature. Cahill's model gives the conductivity of a glass, and Slack's formula a rough one for the crystal, with no scattering calculated and the anharmonicity guessed from Poisson's ratio. In our test on 51 measured crystals, with r²SCAN's elastic constants, Slack's was typically off by a factor of 2.6, either way. The ground state's own program gives the stresses. Our own scripts fit the elastic constants to them, and apply the published formulas."}, "structure": {"cell": {"a": 3.71}, "sites": [["Cu", "3c", 0, 0.5, 0.5], ["Au", "1a", 0, 0, 0]], "relaxed_in": "MS2", "starting_structure": "a measured one from the Crystallography Open Database"}, "values": {"longitudinal_sound_speed_of_a_polycrystal_in_km/s": 4.43, "shear_sound_speed_of_a_polycrystal_in_km/s": 2.15, "Debye_mean_of_the_sound_speeds_in_km/s": 2.39, "highest_sound_speed_in_any_direction_in_km/s": 4.73, "lowest_sound_speed_in_any_direction_in_km/s": 1.63, "acoustic_impedance_of_a_polycrystal_in_MRayl": 55.9, "Debye_temperature_from_the_elastic_constants_in_K": 304, "least_lattice_thermal_conductivity_at_300_K_by_Cahill's_model_in_W/(m_K)": 0.82, "lattice_thermal_conductivity_at_300_K_by_Slack's_formula_in_W/(m_K)": null}, "notes_on_the_results": {"notes": ["Sound, from the elastic constants by VASP's MS2: in a polycrystal 4.43 km/s lengthwise and 2.15 in shear, from a bulk modulus of 170 GPa, a shear modulus of 58.4 GPa and a density of 12.61 g/cm³. Its acoustic impedance is 55.9 MRayl.", "The three waves' speeds in km/s are 4.13, 2.59 and 2.59 along a. Over all directions they range from 1.63 to 4.73.", "Debye temperature: 304 K, from a mean speed of 2.39 km/s, which is over the single crystal's directions and weights the slowest waves most.", "Cahill's model gives 0.82 W/(m K) at 300 K for the conductivity that its lattice would have as a glass, which is roughly the least that it could have.", "In MS2 it is a metal, whose electrons carry and scatter heat, so Slack's estimate is left out."]}, "run_times": {"this_calculation": ["The learned potential PET-OMat, finite-difference Hessian to precondition DFT's relaxation, 2 runs (4 atoms): 1 s each on 4 vCPUs (Intel Xeon).", "VASP, MS2 relaxation in a fixed cell for the elastic constants, 2 runs (4 atoms, 20×20×20 k-mesh, 1 step): 5.3 to 6.4 min each on 32 vCPUs.", "Together these used 6.3 vCPU-hours."]}}